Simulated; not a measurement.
{"material": "amorphous Si₅Te₅₀S₄₅", "nominal_atomic_percent": {"S": 45.0, "Si": 5.0, "Te": 50.0}, "how_its_cells_were_made": "A learned potential (a NEP) cooled 6 melts of about 100 atoms (starting temperature 1200 K) at 0.7 K/ps, under 0.3 GPa, and another, PET-MAD, annealed them. VASP, in r²SCAN+rVV10 without spin, then relaxed each glass's atoms and volume at 0 K. The melts were cooled under a load, which was chosen to bring six trial glasses near their measured densities. So fast a quench leaves more disorder than a real glass has, and the composition may really crystallise or unmix.", "cell": "Number 5 of 6. One cell's values scatter about the glass's.", "atoms_in_the_cell": {"S": 45, "Si": 5, "Te": 50}, "structure": {"method": "A learned potential's quench, last relaxed in r²SCAN+rVV10 by our DFT code.", "cubic_cell_side_angstrom": 14.601, "positions_angstrom": {"S": [[11.16, 4.12, 13.12], [1.63, 4.93, 6.57], [12.59, 0.99, 5.12], [8.25, 3.42, 11.23], [1.33, 6.04, 10.86], [8.26, 3.24, 7.69], [8.21, 2.35, 1.99], [8.73, 5.41, 11.44], [11.27, 2.17, 13.67], [4.84, 9.3, 0.6], [0.27, 14.19, 2.14], [5.85, 4.03, 13.22], [3.0, 8.44, 0.14], [2.32, 6.04, 2.24], [10.79, 0.96, 12.08], [13.52, 4.09, 4.97], [12.08, 12.2, 6.75], [6.87, 4.71, 4.96], [9.31, 5.44, 1.77], [8.16, 8.79, 0.8], [6.2, 8.86, 8.26], [1.44, 1.52, 5.15], [10.02, 3.56, 4.8], [1.94, 13.64, 13.64], [3.83, 12.17, 1.92], [12.91, 8.5, 1.33], [3.13, 8.97, 9.43], [2.79, 10.88, 8.74], [4.57, 11.27, 0.2], [8.64, 0.57, 2.93], [13.5, 5.83, 8.4], [1.55, 4.15, 10.02], [4.64, 3.36, 11.71], [11.92, 6.88, 11.51], [3.55, 1.77, 12.4], [0.0, 1.95, 14.27], [11.72, 2.81, 2.15], [7.7, 6.5, 10.07], [5.0, 0.08, 4.09], [0.46, 10.62, 13.6], [14.43, 5.71, 14.1], [12.97, 13.54, 13.94], [10.43, 7.05, 5.53], [1.0, 10.73, 2.89], [14.11, 2.4, 7.98]], "Si": [[11.95, 2.84, 4.27], [0.2, 14.42, 0.01], [0.36, 4.34, 8.2], [9.79, 3.68, 2.67], [14.2, 2.23, 5.83]], "Te": [[14.28, 13.24, 7.72], [3.89, 7.09, 3.77], [5.0, 5.29, 8.38], [7.88, 0.52, 13.63], [6.43, 9.75, 4.08], [12.96, 14.31, 11.63], [9.73, 2.64, 9.49], [5.91, 12.08, 9.08], [9.31, 11.73, 1.11], [4.51, 5.95, 14.1], [1.66, 0.09, 9.76], [2.55, 10.59, 6.33], [6.3, 5.87, 2.95], [5.38, 0.22, 14.58], [9.42, 0.04, 6.06], [3.62, 3.58, 6.79], [14.36, 9.55, 6.44], [7.97, 12.66, 12.42], [13.21, 5.04, 11.99], [4.41, 14.6, 9.75], [1.63, 13.46, 5.83], [2.19, 3.04, 14.16], [5.05, 7.44, 11.79], [8.2, 10.16, 8.23], [1.04, 12.59, 11.61], [5.93, 13.36, 2.4], [14.07, 8.87, 12.35], [11.79, 9.82, 14.08], [7.71, 14.1, 9.92], [8.62, 8.21, 3.3], [0.78, 7.54, 8.9], [10.42, 13.15, 8.26], [9.07, 9.36, 10.87], [10.89, 11.46, 11.25], [3.57, 2.31, 1.84], [11.27, 9.2, 6.25], [10.46, 10.53, 3.67], [7.12, 1.12, 7.14], [6.69, 6.75, 6.61], [10.54, 14.11, 1.73], [0.34, 8.68, 3.88], [7.9, 12.03, 5.1], [13.57, 12.19, 2.6], [9.21, 6.53, 7.89], [5.49, 13.02, 6.25], [13.15, 10.23, 10.06], [9.76, 7.88, 13.86], [2.87, 9.09, 12.29], [1.64, 3.87, 3.08], [12.63, 6.16, 1.04]]}}, "density": {"method": "The volume that VASP's r²SCAN+rVV10 gave after the learned potential's quench.", "known_error": "It was about 4% under the measured density in 32 chalcogenide glasses and films.", "g_per_cm3": 4.25}, "thermal_conductivity": {"method": "Calculated by the harmonic theory of Allen and Feldman, in r²SCAN+rVV10 without spin, by our plane-wave PAW DFT code. That relaxed the cell's atoms again at its volume, to 0.003 eV/Å, and found its force constants by perturbation theory, at 300 eV and Γ. They were interpolated to 4×4×4 wavevectors, with the long-ranged forces of the Born charges. A mode's diffusivity sums its couplings to the others by the heat flux, and we gave that sum's delta function a Gaussian's standard deviation of 0.4 meV, which is four spacings of the lower half of the modes. The modes have Bose–Einstein statistics, and the structure is frozen at every temperature. Anharmonicity, the long free paths of sound waves, any electrons' heat and a film's interfaces are left out.", "known_error": "It usually reads low, and it failed its check on changes. For about 35 chalcogenide glasses and films at room temperature, it gave a median of about 0.75 of the measured value, and 0.6 to 1.15 for eight in ten. Most bulk selenides read about 0.7, as did Ge₂Sb₂Te₅, the best-measured film, while one laboratory's films and two Te-rich glasses mostly read high. It followed the changes among bulk Ge–Ga–Se glasses, but among like tellurides it did worse than assuming none. Other temperatures are unchecked, and many such glasses soften or crystallise below 600 K.", "at_300_k_w_per_m_k": 0.149, "along_x_y_and_z_at_300_k_w_per_m_k": [0.139, 0.154, 0.156], "by_temperature_w_per_m_k": {"100 K": 0.137, "150 K": 0.144, "200 K": 0.147, "250 K": 0.149, "300 K": 0.149, "400 K": 0.15, "500 K": 0.151, "600 K": 0.151}}, "dielectric_response": {"method": "Perturbation theory in r²SCAN+rVV10 by our DFT code, on one shifted k-point, with the ions' part from the harmonic modes at Γ. One soft mode can dominate that part in a cell.", "known_error": "These weren't checked against measurements, and defect levels in a quenched cell's gap can inflate them. In 99 chalcogenide cells the electronic constant was a median 6% above that of a method in VASP, and the static one 9%. In this cell, the program warned that the k-points may be too few for this response.", "electronic_dielectric_constant": 12.3, "static_dielectric_constant": 31.0, "mean_born_charges_e": {"S": -1.3, "Si": 2.86, "Te": 0.89}}, "run_times": ["r²SCAN+rVV10 relaxation, perturbation theory with a field and Allen–Feldman sums in our DFT code (100 atoms): 770 s on 16 vCPUs (AMD EPYC)."]}